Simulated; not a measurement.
{"material": "amorphous HfO₂ on Ge", "family": "amorphous insulators on silicon, germanium and other cubic channels", "design": {"channel": "Ge", "host": "Hf", "guest": null, "share": 0.1, "nitrogen": 0}, "what": "one periodic stack of amorphous HfO₂ and Ge(001), with two interfaces", "formula": "Hf41Ge88O98", "method": "A stack is periodic, with two abrupt interfaces on Ge(001), and has no native oxide, interlayer, hydrogen or fixed charge. The insulator has just enough extra anions to take the electrons of the faces' cut bonds. The insulator was melted and quenched between the faces by the learned potential PET-MAD, with every mass set to 25 u, under restraints that keep the channel whole, its back bonds free of anions, the anions apart and the film unpolarised. Then r²SCAN relaxed it for up to about eight steps at one k-point, with the channel's inner planes held, and lined up the two sides by the potentials at their atoms. The insulator's edges are medians over 6 cells of the glass alone, which PET-MAD quenched and r²SCAN relaxed. They are from PBE0 with 1/ε∞ of exact exchange, in one snapshot of PET-MAD's zero-point and 300 K vibrations. The channel's edges are HSE06's at r²SCAN's lattice, with the valence edge raised as spin–orbit coupling raises r²SCAN's. The code is our DFT code, but for the channel's lattice and spin–orbit shift and the glass's ε∞, which are VASP's.", "check_against_measurements": {"summary": "This method failed its check, against internal photoemission from one group on 12 channels and photoemission from seven groups on silicon. Between channels, a change in the insulator's conduction edge over the channel's valence edge was 0.68 eV off (root mean square), where 0.5 was allowed and predicting no change gives 0.70. A change of insulator was 0.69 eV off for electrons, against 0.64, and 0.87 for holes, against 0.92. Without silica, both were about twice as far off as predicting no change. Against internal photoemission, the conduction edges of insulators other than silica lay 0.5 eV too low on silicon, on average, and 0.5 eV too high on germanium. Barriers for holes were 0.7 eV too high on average, and Al₂O₃'s and HfO₂'s on silicon 0.9 to 2.3 eV too high. Nine of the alloy channels weren't compared, SiGe among them. The channel's gap, which the barrier for electrons subtracts, is unchecked, as are the density, the permittivity and the bonds.", "properties": {}}, "caveats": ["The potential feels no long-range field, and it sets where the ions near the interface end up, and so the interface's dipole. Melting eight pairs again in r²SCAN moved their mean barriers by up to 0.7 eV, and the standard errors leave that out.", "A stack has a gap if r²SCAN gives it over 0.3 eV at its one k-point. The others are averaged in, and the mean is unsound if they are the majority.", "By our own rule, a cell is partly crystallised if its cations' strongest Bragg peak is over half a perfect crystal's. Glassy ones have 0.15 to 0.4 of it, and some lie between.", "The hybrid's gaps of these glasses can miss those of real films by about 2 eV either way. Silica's is 9.9 eV against a measured 8.9 (Afanas'ev and Stesmans, 2000)."], "against_photoemission": "In this design's mean, the insulator's conduction edge over the channel's valence edge is 0.64 eV above one group's measured value, and the barrier for holes is within 0.1 eV of what follows from that group's gap of the insulator.", "this_stack": {"electron_barrier_ev": 2.712, "hole_barrier_ev": 2.901, "r2scan_gap_at_one_k_point_ev": 0.504}, "mean_of_all_stacks": {"electron_barrier_ev": 2.696, "hole_barrier_ev": 2.919, "percent_with_a_gap": 90.0}, "partly_crystallised": false, "strongest_bragg_peak_of_the_cations": 0.212, "mean_atom_of_the_channel_faces": {"bonds_to_insulator_anions": 2.062, "bonds_to_insulator_cations": 0.0, "bonds_along_the_face": 0.0, "share_with_under_four_bonds": 0.062}, "largest_force_left_ev_angstrom": 0.487, "quench_ps": 14.1, "structure_from_learned_potential": {"lattice_angstrom": [[11.361, 0.0, 0.0], [0.0, 11.361, 0.0], [0.0, 0.0, 32.066]], "sites_fractional": [["Ge", 0.0046, 0.0011, 0.4374], ["Ge", 0.2963, 0.3029, 0.4592], ["Ge", 0.0428, 0.5343, 0.4437], ["Ge", 0.2539, 0.7411, 0.4404], ["Ge", 0.5557, 0.0037, 0.4494], ["Ge", 0.7476, 0.2346, 0.4459], ["Ge", 0.5087, 0.5042, 0.4352], ["Ge", 0.7229, 0.7073, 0.4379], ["Ge", 0.1475, 0.3791, 0.4039], ["Ge", 0.3867, 0.128, 0.4129], ["Ge", 0.1323, 0.8719, 0.3981], ["Ge", 0.3786, 0.6262, 0.3941], ["Ge", 0.6357, 0.3688, 0.3987], ["Ge", 0.8799, 0.1311, 0.3976], ["Ge", 0.6339, 0.8685, 0.3964], ["Ge", 0.8842, 0.6173, 0.3987], ["Ge", 0.0114, 0.2592, 0.3569], ["Ge", 0.259, 0.0103, 0.359], ["Ge", 0.9985, 0.7519, 0.3546], ["Ge", 0.2522, 0.5002, 0.3535], ["Ge", 0.4993, 0.2454, 0.358], ["Ge", 0.7551, 0.0014, 0.3539], ["Ge", 0.5016, 0.7544, 0.3529], ["Ge", 0.7553, 0.4977, 0.3545], ["Ge", 0.125, 0.125, 0.31], ["Ge", 0.375, 0.375, 0.31], ["Ge", 0.125, 0.625, 0.31], ["Ge", 0.375, 0.875, 0.31], ["Ge", 0.625, 0.125, 0.31], ["Ge", 0.875, 0.375, 0.31], ["Ge", 0.625, 0.625, 0.31], ["Ge", 0.875, 0.875, 0.31], ["Ge", 0.0, 0.0, 0.2657], ["Ge", 0.25, 0.25, 0.2657], ["Ge", 0.0, 0.5, 0.2657], ["Ge", 0.25, 0.75, 0.2657], ["Ge", 0.5, 0.0, 0.2657], ["Ge", 0.75, 0.25, 0.2657], ["Ge", 0.5, 0.5, 0.2657], ["Ge", 0.75, 0.75, 0.2657], ["Ge", 0.125, 0.375, 0.2214], ["Ge", 0.375, 0.125, 0.2214], ["Ge", 0.125, 0.875, 0.2214], ["Ge", 0.375, 0.625, 0.2214], ["Ge", 0.625, 0.375, 0.2214], ["Ge", 0.875, 0.125, 0.2214], ["Ge", 0.625, 0.875, 0.2214], ["Ge", 0.875, 0.625, 0.2214], ["Ge", 0.0, 0.25, 0.1771], ["Ge", 0.25, 0.0, 0.1771], ["Ge", 0.0, 0.75, 0.1771], ["Ge", 0.25, 0.5, 0.1771], ["Ge", 0.5, 0.25, 0.1771], ["Ge", 0.75, 0.0, 0.1771], ["Ge", 0.5, 0.75, 0.1771], ["Ge", 0.75, 0.5, 0.1771], ["Ge", 0.125, 0.125, 0.1329], ["Ge", 0.375, 0.375, 0.1329], ["Ge", 0.125, 0.625, 0.1329], ["Ge", 0.375, 0.875, 0.1329], ["Ge", 0.625, 0.125, 0.1329], ["Ge", 0.875, 0.375, 0.1329], ["Ge", 0.625, 0.625, 0.1329], ["Ge", 0.875, 0.875, 0.1329], ["Ge", 0.0026, 0.9953, 0.088], ["Ge", 0.2518, 0.2451, 0.0855], ["Ge", 0.9932, 0.5036, 0.0871], ["Ge", 0.2462, 0.7615, 0.0875], ["Ge", 0.5034, 0.9905, 0.0848], ["Ge", 0.7486, 0.2514, 0.0897], ["Ge", 0.5006, 0.5006, 0.0887], ["Ge", 0.7612, 0.7444, 0.0864], ["Ge", 0.1142, 0.3717, 0.045], ["Ge", 0.3685, 0.1066, 0.039], ["Ge", 0.1256, 0.8826, 0.0385], ["Ge", 0.3842, 0.6398, 0.0473], ["Ge", 0.6209, 0.3691, 0.0448], ["Ge", 0.8706, 0.1214, 0.0484], ["Ge", 0.6351, 0.8589, 0.0394], ["Ge", 0.8664, 0.6123, 0.0361], ["Ge", 0.9918, 0.2361, 0.0], ["Ge", 0.2317, 0.0148, 0.9838], ["Ge", 0.0213, 0.7296, 0.9948], ["Ge", 0.2419, 0.5192, 0.0126], ["Ge", 0.513, 0.221, 0.9981], ["Ge", 0.7402, 0.0185, 0.9999], ["Ge", 0.537, 0.703, 0.9946], ["Ge", 0.7246, 0.4701, 0.9853], ["O", 0.6572, 0.3533, 0.952], ["Hf", 0.4357, 0.8353, 0.5244], ["O", 0.5334, 0.7745, 0.9473], ["O", 0.3866, 0.1917, 0.6923], ["O", 0.2551, 0.2379, 0.8736], ["O", 0.6779, 0.8689, 0.6121], ["Hf", 0.7529, 0.2855, 0.7609], ["Hf", 0.0287, 0.2903, 0.742], ["O", 0.5631, 0.9073, 0.829], ["O", 0.7387, 0.8936, 0.8851], ["O", 0.1092, 0.3776, 0.9333], ["O", 0.0745, 0.4389, 0.7796], ["O", 0.8452, 0.6106, 0.7306], ["O", 0.3327, 0.7026, 0.5391], ["Hf", 0.4797, 0.3469, 0.8191], ["O", 0.9634, 0.8135, 0.9534], ["Hf", 0.3437, 0.5839, 0.5808], ["O", 0.9878, 0.8257, 0.859], ["O", 0.8974, 0.5285, 0.8477], ["O", 0.5618, 0.3803, 0.8775], ["O", 0.0215, 0.5894, 0.9115], ["Hf", 0.1975, 0.5347, 0.9219], ["Hf", 0.2766, 0.9899, 0.6005], ["O", 0.7881, 0.6327, 0.6451], ["O", 0.8142, 0.0324, 0.9515], ["O", 0.6649, 0.6431, 0.8796], ["O", 0.9088, 0.3173, 0.799], ["O", 0.2091, 0.7016, 0.8883], ["O", 0.5226, 0.5253, 0.8223], ["O", 0.5697, 0.7144, 0.673], ["O", 0.2019, 0.3799, 0.6324], ["O", 0.1124, 0.1469, 0.9813], ["O", 0.3479, 0.8485, 0.6286], ["O", 0.8384, 0.0963, 0.8762], ["Hf", 0.6916, 0.6922, 0.7174], ["O", 0.1685, 0.3651, 0.708], ["Hf", 0.6462, 0.6986, 0.6121], ["O", 0.1695, 0.8791, 0.7759], ["O", 0.7899, 0.3476, 0.884], ["O", 0.049, 0.0378, 0.9074], ["Hf", 0.1717, 0.5204, 0.6758], ["O", 0.3719, 0.8198, 0.7199], ["Hf", 0.7321, 0.8333, 0.533], ["O", 0.0441, 0.4594, 0.5695], ["Hf", 0.502, 0.1406, 0.7345], ["O", 0.3086, 0.6003, 0.7082], ["O", 0.8143, 0.4433, 0.5723], ["O", 0.065, 0.1779, 0.6926], ["Hf", 0.2424, 0.7219, 0.7537], ["O", 0.4224, 0.743, 0.8707], ["O", 0.3254, 0.47, 0.968], ["O", 0.0996, 0.6726, 0.7144], ["O", 0.8931, 0.1481, 0.753], ["O", 0.0266, 0.2643, 0.8649], ["Hf", 0.3896, 0.7222, 0.6668], ["O", 0.0404, 0.031, 0.8147], ["O", 0.8128, 0.2787, 0.4923], ["Hf", 0.9092, 0.5104, 0.7816], ["Hf", 0.1698, 0.3426, 0.828], ["Hf", 0.9067, 0.5677, 0.5973], ["O", 0.6099, 0.6104, 0.4592], ["O", 0.6179, 0.7454, 0.7662], ["Hf", 0.8369, 0.9318, 0.6238], ["O", 0.4112, 0.4143, 0.4667], ["O", 0.8445, 0.958, 0.5582], ["Hf", 0.4178, 0.1259, 0.8941], ["Hf", 0.2231, 0.0361, 0.7993], ["O", 0.3688, 0.5122, 0.8945], ["Hf", 0.3587, 0.6023, 0.8369], ["Hf", 0.2286, 0.2236, 0.6663], ["Hf", 0.1863, 0.3272, 0.569], ["O", 0.9702, 0.8363, 0.6459], ["O", 0.8153, 0.9522, 0.7952], ["O", 0.6814, 0.1681, 0.7191], ["Hf", 0.6954, 0.4918, 0.853], ["O", 0.6549, 0.1185, 0.4624], ["Hf", 0.9441, 0.4267, 0.907], ["O", 0.8391, 0.036, 0.6733], ["Hf", 0.945, 0.7069, 0.6889], ["Hf", 0.3041, 0.8599, 0.8975], ["Hf", 0.4901, 0.8637, 0.7722], ["Hf", 0.9773, 0.8732, 0.793], ["Hf", 0.0322, 0.0114, 0.6768], ["O", 0.254, 0.6235, 0.6319], ["O", 0.324, 0.4162, 0.8103], ["O", 0.4574, 0.9554, 0.9031], ["O", 0.9713, 0.4751, 0.4867], ["O", 0.0075, 0.5711, 0.6511], ["O", 0.7325, 0.4543, 0.7916], ["O", 0.1456, 0.6427, 0.4631], ["O", 0.5844, 0.7488, 0.5508], ["O", 0.3944, 0.9739, 0.5552], ["O", 0.7842, 0.8277, 0.7023], ["O", 0.3205, 0.429, 0.5589], ["O", 0.2724, 0.9859, 0.8547], ["O", 0.5953, 0.9787, 0.738], ["Hf", 0.9174, 0.9274, 0.9088], ["O", 0.247, 0.1785, 0.6018], ["O", 0.9785, 0.0503, 0.6153], ["O", 0.5844, 0.5553, 0.9717], ["O", 0.0212, 0.228, 0.5504], ["O", 0.3918, 0.7231, 0.7903], ["O", 0.5852, 0.9162, 0.4959], ["O", 0.0005, 0.0179, 0.4898], ["O", 0.7284, 0.1701, 0.8097], ["O", 0.8427, 0.4986, 0.9518], ["O", 0.4505, 0.2566, 0.9455], ["O", 0.488, 0.6135, 0.6125], ["Hf", 0.7471, 0.2071, 0.9235], ["O", 0.2762, 0.0957, 0.9358], ["O", 0.2008, 0.0281, 0.6602], ["Hf", 0.053, 0.6556, 0.8525], ["O", 0.3849, 0.0345, 0.7687], ["O", 0.451, 0.1807, 0.8365], ["Hf", 0.0055, 0.05, 0.5528], ["O", 0.8817, 0.3815, 0.7274], ["O", 0.9173, 0.2612, 0.9498], ["O", 0.1479, 0.6203, 0.9804], ["O", 0.6127, 0.1283, 0.8928], ["O", 0.2586, 0.8777, 0.9572], ["O", 0.1449, 0.9577, 0.5636], ["Hf", 0.4862, 0.4298, 0.9326], ["Hf", 0.1267, 0.1924, 0.9158], ["Hf", 0.7791, 0.0096, 0.7318], ["O", 0.6412, 0.137, 0.9808], ["O", 0.8118, 0.7029, 0.5693], ["O", 0.1963, 0.645, 0.8081], ["O", 0.7934, 0.7768, 0.4804], ["O", 0.5497, 0.2913, 0.7651], ["O", 0.1489, 0.4882, 0.8615], ["Hf", 0.92, 0.3671, 0.5308], ["O", 0.9698, 0.6901, 0.7939], ["O", 0.3491, 0.8339, 0.4687], ["Hf", 0.6842, 0.0276, 0.8457], ["Hf", 0.9198, 0.1597, 0.8248], ["Hf", 0.5851, 0.7966, 0.8884], ["O", 0.9768, 0.917, 0.7291], ["O", 0.1564, 0.2061, 0.784], ["O", 0.2213, 0.2794, 0.5054]]}, "structure_after_r2scan": {"lattice_angstrom": [[11.361, 0.0, 0.0], [0.0, 11.361, 0.0], [0.0, 0.0, 32.066]], "sites_fractional": [["Ge", 0.9969, 0.002, 0.4381], ["Ge", 0.2966, 0.3027, 0.4559], ["Ge", 0.0362, 0.5356, 0.4418], ["Ge", 0.2412, 0.7391, 0.4364], ["Ge", 0.5499, 0.0153, 0.4483], ["Ge", 0.7526, 0.2387, 0.4519], ["Ge", 0.5047, 0.5035, 0.4342], ["Ge", 0.7144, 0.7088, 0.4391], ["Ge", 0.1438, 0.381, 0.4038], ["Ge", 0.3861, 0.1332, 0.4119], ["Ge", 0.1252, 0.8747, 0.3963], ["Ge", 0.3756, 0.6263, 0.3935], ["Ge", 0.6378, 0.3677, 0.4013], ["Ge", 0.8757, 0.1369, 0.3991], ["Ge", 0.6287, 0.8721, 0.398], ["Ge", 0.8776, 0.6203, 0.3994], ["Ge", 0.0104, 0.2581, 0.3563], ["Ge", 0.2581, 0.0109, 0.3581], ["Ge", 0.9941, 0.7508, 0.3537], ["Ge", 0.2506, 0.4992, 0.3526], ["Ge", 0.5022, 0.247, 0.3577], ["Ge", 0.7543, 0.0009, 0.3545], ["Ge", 0.501, 0.7549, 0.3528], ["Ge", 0.7535, 0.4965, 0.3546], ["Ge", 0.125, 0.125, 0.31], ["Ge", 0.375, 0.375, 0.31], ["Ge", 0.125, 0.625, 0.31], ["Ge", 0.375, 0.875, 0.31], ["Ge", 0.625, 0.125, 0.31], ["Ge", 0.875, 0.375, 0.31], ["Ge", 0.625, 0.625, 0.31], ["Ge", 0.875, 0.875, 0.31], ["Ge", 0.0, 0.0, 0.2657], ["Ge", 0.25, 0.25, 0.2657], ["Ge", 0.0, 0.5, 0.2657], ["Ge", 0.25, 0.75, 0.2657], ["Ge", 0.5, 0.0, 0.2657], ["Ge", 0.75, 0.25, 0.2657], ["Ge", 0.5, 0.5, 0.2657], ["Ge", 0.75, 0.75, 0.2657], ["Ge", 0.125, 0.375, 0.2214], ["Ge", 0.375, 0.125, 0.2214], ["Ge", 0.125, 0.875, 0.2214], ["Ge", 0.375, 0.625, 0.2214], ["Ge", 0.625, 0.375, 0.2214], ["Ge", 0.875, 0.125, 0.2214], ["Ge", 0.625, 0.875, 0.2214], ["Ge", 0.875, 0.625, 0.2214], ["Ge", 0.0, 0.25, 0.1771], ["Ge", 0.25, 0.0, 0.1771], ["Ge", 0.0, 0.75, 0.1771], ["Ge", 0.25, 0.5, 0.1771], ["Ge", 0.5, 0.25, 0.1771], ["Ge", 0.75, 0.0, 0.1771], ["Ge", 0.5, 0.75, 0.1771], ["Ge", 0.75, 0.5, 0.1771], ["Ge", 0.125, 0.125, 0.1329], ["Ge", 0.375, 0.375, 0.1329], ["Ge", 0.125, 0.625, 0.1329], ["Ge", 0.375, 0.875, 0.1329], ["Ge", 0.625, 0.125, 0.1329], ["Ge", 0.875, 0.375, 0.1329], ["Ge", 0.625, 0.625, 0.1329], ["Ge", 0.875, 0.875, 0.1329], ["Ge", 0.9987, 0.9976, 0.0883], ["Ge", 0.2481, 0.2449, 0.0855], ["Ge", 0.9891, 0.5055, 0.0877], ["Ge", 0.2423, 0.7652, 0.0876], ["Ge", 0.4984, 0.9925, 0.0855], ["Ge", 0.7436, 0.2542, 0.0903], ["Ge", 0.4966, 0.5038, 0.0892], ["Ge", 0.7619, 0.7437, 0.0875], ["Ge", 0.1035, 0.3679, 0.0453], ["Ge", 0.3588, 0.1025, 0.0384], ["Ge", 0.1116, 0.8767, 0.0382], ["Ge", 0.3731, 0.6377, 0.0473], ["Ge", 0.6113, 0.3689, 0.0452], ["Ge", 0.8603, 0.1204, 0.0491], ["Ge", 0.6277, 0.8546, 0.0424], ["Ge", 0.8531, 0.6034, 0.0371], ["Ge", 0.9771, 0.2336, 0.0003], ["Ge", 0.2182, 0.0045, 0.9852], ["Ge", 0.0029, 0.7222, 0.9972], ["Ge", 0.2269, 0.5182, 0.0145], ["Ge", 0.5017, 0.2198, 0.9993], ["Ge", 0.7267, 0.0143, 0.0025], ["Ge", 0.5279, 0.7003, 0.9962], ["Ge", 0.7044, 0.4624, 0.9843], ["O", 0.6327, 0.3447, 0.9533], ["Hf", 0.3978, 0.8334, 0.5238], ["O", 0.5436, 0.7824, 0.9515], ["O", 0.3512, 0.1905, 0.6967], ["O", 0.2247, 0.2218, 0.8722], ["O", 0.6248, 0.8903, 0.62], ["Hf", 0.7193, 0.2777, 0.7619], ["Hf", 0.9953, 0.2841, 0.7424], ["O", 0.5411, 0.8922, 0.8306], ["O", 0.7207, 0.8848, 0.885], ["O", 0.0872, 0.366, 0.9358], ["O", 0.039, 0.4313, 0.7809], ["O", 0.8089, 0.6057, 0.7306], ["O", 0.2959, 0.7015, 0.5402], ["Hf", 0.452, 0.3441, 0.8212], ["O", 0.9451, 0.805, 0.9551], ["Hf", 0.283, 0.5779, 0.5809], ["O", 0.9633, 0.8144, 0.8599], ["O", 0.8687, 0.5218, 0.8479], ["O", 0.5384, 0.375, 0.879], ["O", 0.997, 0.5832, 0.9134], ["Hf", 0.1707, 0.5237, 0.9237], ["Hf", 0.2446, 0.9932, 0.6021], ["O", 0.704, 0.6167, 0.6464], ["O", 0.7946, 0.0209, 0.953], ["O", 0.6452, 0.6331, 0.882], ["O", 0.8755, 0.3088, 0.7997], ["O", 0.1878, 0.6857, 0.8871], ["O", 0.4915, 0.5223, 0.8249], ["O", 0.5212, 0.7304, 0.6743], ["O", 0.1848, 0.3811, 0.6343], ["O", 0.0935, 0.1409, 0.9823], ["O", 0.3039, 0.8558, 0.634], ["O", 0.8129, 0.0886, 0.8772], ["Hf", 0.6504, 0.6806, 0.7142], ["O", 0.1337, 0.3615, 0.7097], ["Hf", 0.5841, 0.7219, 0.6133], ["O", 0.1369, 0.8693, 0.7806], ["O", 0.7668, 0.3385, 0.8852], ["O", 0.0258, 0.026, 0.9089], ["Hf", 0.1335, 0.5175, 0.6773], ["O", 0.3363, 0.8101, 0.7249], ["Hf", 0.6908, 0.8519, 0.5305], ["O", 0.091, 0.45, 0.5594], ["Hf", 0.4685, 0.1357, 0.7371], ["O", 0.2742, 0.5914, 0.7098], ["O", 0.8444, 0.4854, 0.5745], ["O", 0.0225, 0.1862, 0.6892], ["Hf", 0.2134, 0.7118, 0.7575], ["O", 0.4048, 0.722, 0.8806], ["O", 0.3064, 0.4686, 0.9694], ["O", 0.0738, 0.6708, 0.7197], ["O", 0.8651, 0.1378, 0.7522], ["O", 0.9975, 0.2539, 0.8666], ["Hf", 0.3423, 0.7202, 0.6675], ["O", 0.0117, 0.0232, 0.818], ["O", 0.8203, 0.2851, 0.4978], ["Hf", 0.8744, 0.5026, 0.7811], ["Hf", 0.1397, 0.3329, 0.8281], ["Hf", 0.8512, 0.6145, 0.6137], ["O", 0.6005, 0.6125, 0.4593], ["O", 0.567, 0.7221, 0.7629], ["Hf", 0.7963, 0.9178, 0.6197], ["O", 0.4071, 0.4146, 0.4657], ["O", 0.8028, 0.9713, 0.5566], ["Hf", 0.3969, 0.1153, 0.8954], ["Hf", 0.1929, 0.0272, 0.8021], ["O", 0.3354, 0.4896, 0.8946], ["Hf", 0.3329, 0.5963, 0.8407], ["Hf", 0.1988, 0.2262, 0.6674], ["Hf", 0.203, 0.3147, 0.5654], ["O", 0.909, 0.7951, 0.6441], ["O", 0.789, 0.9462, 0.7965], ["O", 0.6484, 0.1613, 0.72], ["Hf", 0.6733, 0.4825, 0.8553], ["O", 0.6575, 0.1186, 0.4657], ["Hf", 0.9251, 0.4161, 0.9058], ["O", 0.8031, 0.0146, 0.6741], ["Hf", 0.9181, 0.7263, 0.703], ["Hf", 0.2836, 0.8467, 0.8982], ["Hf", 0.4586, 0.854, 0.7736], ["Hf", 0.9502, 0.8662, 0.7968], ["Hf", 0.9906, 0.0219, 0.6769], ["O", 0.2019, 0.6286, 0.6339], ["O", 0.2937, 0.4069, 0.8131], ["O", 0.4348, 0.9446, 0.9038], ["O", 0.962, 0.4849, 0.4854], ["O", 0.963, 0.5726, 0.6597], ["O", 0.6994, 0.4453, 0.7936], ["O", 0.1379, 0.6433, 0.4616], ["O", 0.5471, 0.76, 0.5507], ["O", 0.3605, 0.9685, 0.5566], ["O", 0.7453, 0.8202, 0.7111], ["O", 0.3358, 0.4221, 0.5647], ["O", 0.2488, 0.9737, 0.8562], ["O", 0.5634, 0.9745, 0.7423], ["Hf", 0.8949, 0.9164, 0.9106], ["O", 0.2457, 0.176, 0.6057], ["O", 0.9419, 0.0328, 0.616], ["O", 0.5643, 0.5507, 0.9724], ["O", 0.0146, 0.228, 0.5538], ["O", 0.3512, 0.7358, 0.801], ["O", 0.553, 0.9262, 0.4957], ["O", 0.9781, 0.013, 0.4905], ["O", 0.7005, 0.1593, 0.8099], ["O", 0.8202, 0.49, 0.9503], ["O", 0.4292, 0.2495, 0.9473], ["O", 0.425, 0.634, 0.6131], ["Hf", 0.7254, 0.1965, 0.9244], ["O", 0.2554, 0.0871, 0.937], ["O", 0.1589, 0.0338, 0.6606], ["Hf", 0.0257, 0.6417, 0.8526], ["O", 0.3519, 0.0299, 0.7712], ["O", 0.4287, 0.1767, 0.8388], ["Hf", 0.9724, 0.0578, 0.5527], ["O", 0.846, 0.376, 0.7292], ["O", 0.8954, 0.2527, 0.9512], ["O", 0.129, 0.615, 0.982], ["O", 0.5894, 0.1178, 0.8944], ["O", 0.2455, 0.8662, 0.9579], ["O", 0.1114, 0.9679, 0.565], ["Hf", 0.4614, 0.4225, 0.934], ["Hf", 0.1028, 0.1803, 0.9166], ["Hf", 0.7422, 0.0032, 0.7327], ["O", 0.6279, 0.1321, 0.9829], ["O", 0.7632, 0.7473, 0.5806], ["O", 0.1679, 0.6227, 0.8099], ["O", 0.7699, 0.777, 0.485], ["O", 0.5199, 0.2855, 0.7672], ["O", 0.1032, 0.4691, 0.8648], ["Hf", 0.937, 0.3888, 0.5349], ["O", 0.9393, 0.6837, 0.7932], ["O", 0.3275, 0.8343, 0.4668], ["Hf", 0.6597, 0.0164, 0.846], ["Hf", 0.8908, 0.1524, 0.8253], ["Hf", 0.5684, 0.7875, 0.8902], ["O", 0.9543, 0.8981, 0.7271], ["O", 0.1181, 0.197, 0.7844], ["O", 0.2327, 0.2686, 0.5037]]}, "definitions": "The barrier for holes is the channel's valence edge less the insulator's, and that for electrons is the insulator's conduction edge less the channel's. By our own rule, the glass's valence edge passes over one filled level for every 20 anions, which in oxides usually puts it 0.2 to 0.7 eV under the highest, and with nitrogen can put it further. Its conduction edge passes over up to as many empty levels that are spread over fewer than ten atoms.", "run_times": ["r²SCAN and HSE06 on the channel's crystal in our DFT code (8 atoms): 44 s on 16 vCPUs (Intel Xeon).", "melt, quench and vibrations of the glass with PET-MAD, 6 runs (99 atoms): 858 to 1,550 s each on 4 vCPUs (AMD EPYC, Intel Xeon).", "r²SCAN relaxation of the glass in our DFT code, 6 runs (99 atoms): 121 to 575 s each on 16 vCPUs (AMD EPYC, Intel Xeon).", "levels of the glass in our DFT code, once with HSE06 and twice with dielectric-dependent PBE0, 6 runs (99 atoms): 457 to 883 s each on 16 vCPUs (AMD EPYC, Intel Xeon).", "melt and quench of the insulator on the channel with PET-MAD, 10 runs (227 atoms): 602 to 954 s each on 16 vCPUs (AMD EPYC, Intel Xeon).", "r²SCAN relaxation of the stack in our DFT code, 10 runs (227 atoms): 292 to 661 s each on 16 vCPUs (AMD EPYC, Intel Xeon)."]}